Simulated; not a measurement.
{"formula": "Sc12Co5In", "space_group": "Immm", "property": "magnetocrystalline anisotropy and orbital moments", "method": {"name": "r²SCAN with spin–orbit coupling, in the projected form, by second variation, summed by tetrahedra", "program": "dft", "known_error": "On 20 ferromagnetic metals in our tests, given their measured structures and orders, it had the measured easy direction for 16 and the anisotropy constant within a factor of two for 10, but another order can reverse its sign. r²SCAN has no unique form for spins that can tilt. On 60 random magnets with small cells, in the DFT code but with smearing, older PAW data and coarser k-meshes, the spin–orbit part in its multicollinear form, which we trust less, differed from the projected form's by a median of 21%, and had the other sign for 6. In the projected form, second variation came within 10% of self-consistent runs for 56 of the 58 of those that had both."}, "notes": ["The anisotropy is for 0 K, and includes the dipolar energy. We haven't tested the orbital moments against measurements.", "An element's sites are numbered as they come in the structure.", "The remaining notes are on the crystal's structure and ground state.", "r²SCAN puts the magnetic metals Cr, Fe and Co too low in energy beside many of their compounds, so one that has been made can seem unstable, most of all where that element is among its competing phases.", "r²SCAN can give a metal moments that are too large, or that the real one lacks, and can choose the wrong order."], "caution": "The crystal's structure or ground state is in some doubt; see the notes after the results.", "structure": {"cell": {"a": 8.735, "b": 8.701, "c": 9.234}, "sites": [["Sc", "8l", 0, 0.3012, 0.3125], ["Sc", "8m", 0.1981, 0, 0.2209], ["Sc", "8n", 0.1854, 0.2809, 0], ["Co", "2a", 0, 0, 0], ["Co", "4e", 0.3718, 0, 0], ["Co", "4j", 0.5, 0, 0.3833], ["In", "2c", 0.5, 0.5, 0]], "relaxed_in": "r²SCAN", "starting_structure": "a calculated one from the Alexandria database"}, "values": {"anisotropy_constant_MJ_per_m3": 0.011, "anisotropy_energy_meV_per_magnetic_atom": 0.008, "easy_axis": "b", "hard_axis": "c", "direction_is_clear_of_the_k_point_error": false, "orbital_moments_μB": {"spins along b": {"Sc1": 0.0, "Sc2": -0.005, "Sc3": 0.0, "Co1": 0.05, "Co2": 0.034, "Co3": 0.02}, "spins along a": {"Sc1": -0.003, "Sc2": -0.002, "Sc3": -0.003, "Co1": 0.053, "Co2": 0.033, "Co3": 0.017}}}, "ground_state": {"method": "r²SCAN", "program": "dft", "energy_above_hull_meV_per_atom": 6, "magnetic_order": "ferrimagnetic", "kind_of_order_is_decided_in_this_method": false}, "notes_on_the_results": {"notes": ["Spin–orbit coupling is added to the collinear state by second variation. In r²SCAN the spin moments within atomic spheres are Sc1 0.11, Sc2 0.16, Sc3 0.11, Co1 −1.37, Co2 −0.79, Co3 −0.36 μB. The magnetic atoms are taken to be those of Co1 and Co2.", "The easiest direction comes out as b. Spins along a cost 0.0080 meV per magnetic atom more, and along c, the hardest, 0.0572. The barrier between the first two is K = 0.0110 MJ/m³, to within about 0.0100 from the k-points and how they are summed. K is too near its error, so which direction is easier isn't settled.", "In meV per magnetic atom, the energy along a less that along b is made of +0.0132 from spin–orbit coupling in second variation with smearing, −0.0023 from removing the smearing and −0.0029 from the dipolar fields between the atoms (without a sample's shape). Half the change in each element's spin–orbit energy is Sc +0.0005, Co +0.0248, In −0.0124. That splits what two elements cause together equally between them, and would add up to the first part if second order were exact.", "Orbital moments are means over a site's atoms, projected on orthogonalised (Löwdin) atomic orbitals, in second variation, and positive where parallel to the atom's spin.", "The dipolar part is summed over the spin density of the run without spin–orbit coupling. It leaves out each atom's field on itself, taking an atom to be all the points that lie nearest to it. With touching spheres as the atoms, it would be −0.0030 meV per magnetic atom, in place of −0.0029.", "In its projected form, r²SCAN sees the spin density only along the direction that is being tested, so a tilt of the spins away from that direction has no exchange field.", "The finest k-mesh has 864 points. The directions' energies are summed on it by tetrahedra, which have no smearing but converge more slowly with the k-mesh. The density, the spin and orbital moments and the elements' shares have a Gaussian smearing of 0.1 eV. The PAW data and the cutoff, of 561 eV, are the defaults of the DFT code.", "The remaining notes are on the crystal's structure and ground state.", "The magnetic order is undecided, since the lowest states are too close to rank with confidence."]}, "run_times": {"this_property": ["r²SCAN single point (18 atoms, 108 k-points, spin-polarised): 39 s on 8 vCPUs (Intel Xeon).", "NumPy and SciPy, dipolar sum over the spin density: 9 s on 8 vCPUs (Intel Xeon).", "r²SCAN single point with force-theorem magnetic anisotropy, continued from the converged state (18 atoms, 108 k-points, 864-point k-mesh for the non-self-consistent bands, spin-polarised): 4.1 min on 8 vCPUs (Intel Xeon).", "Together these used 39 vCPU-minutes."]}}